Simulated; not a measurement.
{"formula": "Au5Zn4Bi", "space_group": "P4/mmm", "property": "band gap", "method": {"name": "HSE06, without phonons or spin–orbit coupling, but for the values that name the coupling", "program": "dft", "known_error": "In our tests HSE06 closed several narrow gaps, of up to 0.3 eV, and an optical one of 0.75 eV. A zero can also be false where the real crystal has a lower symmetry."}, "values": {"band_gap_eV": 0.0, "band_gap_with_spin_orbit_eV": 0.0}, "structure": {"cell": {"a": 3.213, "c": 16.815}, "sites": [["Au", "1a", 0, 0, 0], ["Au", "2g", 0, 0, 0.1809], ["Au", "2g", 0, 0, 0.3584], ["Zn", "2h", 0.5, 0.5, 0.0911], ["Zn", "2h", 0.5, 0.5, 0.2731], ["Bi", "1d", 0.5, 0.5, 0.5]], "relaxed_in": "r²SCAN", "starting_structure": "a calculated one from the Alexandria database"}, "ground_state": {"method": "r²SCAN", "program": "dft", "energy_above_hull_meV_per_atom": 59, "band_gap_eV": 0.0, "band_gap_with_spin_orbit_eV": 0.0, "magnetic_order": "none"}, "notes_on_the_results": {"notes": ["When HSE06 is made self-consistent with spin–orbit coupling, there is still no gap."]}, "run_times": {"this_property": ["HSE06 single point with band energies (10 atoms, 98 k-points, bands at 8 k-points): 26 s on 16 vCPUs (AMD EPYC).", "r²SCAN+SOC single point with band energies (10 atoms, 144 k-points, with a search for the band edges over many further k-points): 11 s on 16 vCPUs (AMD EPYC).", "HSE06+SOC single point with band energies (10 atoms, 98 k-points, bands at 3 k-points): 78 s on 32 vCPUs (AMD EPYC).", "Together these used 51 vCPU-minutes."]}}